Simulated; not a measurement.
{"formula": "YAgPo2", "space_group": "P-42_1m", "property": "orbital make-up of the electronic states", "method": {"name": "r²SCAN+rVV10, with Löwdin's projections of the states", "program": "our DFT code", "known_error": "In our tests on 61 crystals, our DFT code and VASP agreed within 0.05 eV on a centre and 1 point on a share nine times in ten, but another choice of orbitals often changes a share by 10 to 60% of itself, and typically moves a centre by 0.1 eV, or by 0.3 for an early metal's d and 0.7 for a metal's p."}, "notes": ["Our DFT code projects the states on free atoms' orbitals, made orthogonal by Löwdin's method, and our own script averages over energy, so counts and shares are approximate.", "A shell's centre is the mean energy of the middle 80% of its filled states, over all its element's atoms, and its marks are the means around their 10% and 90% points. Its count includes its share of the bonds, so a formally empty shell has one too.", "Energies are from the valence-band top, and states are counted down to −12 eV, or −17 for Y 4d and Po 6p. A shell may have gaps between its marks, so its centre is a mean and needn't be a level. Weight in a distant band can pull a mark far out, and the centre too.", "The shares of the highest filled and the lowest empty state are means over any states that are degenerate with them. Those within 0.3 eV can differ, since a flatter band nearby can outweigh that state.", "The rest of the states lies in shells that aren't named, such as most elements' outer s, or in no orbital, as between the atoms. At the lowest empty state it is so large that the named shells are a poor description. Most metals' empty p shells aren't projected on, so their neighbours' counts and shares take in part of that weight.", "The d shell of Y is wide enough to take in part of the neighbours' states, so its weight in the filled states can be too high.", "These states are calculated without spin–orbit coupling, which would split Po 6p, and could mix or swap the make-up of the band edges.", "The remaining notes are on the crystal's structure and ground state.", "Nearly all the compounds of Po from which the hull is built are copies of like elements' compounds, so a missing competing phase is likelier than usual.", "The ground state's two gaps alone don't show whether spin–orbit coupling has inverted the bands.", "Without spin–orbit coupling, the gap in r²SCAN+rVV10 of a compound of Pb, Bi or Po can be far wider than the real one, as it is in PbTe and Bi₂Te₃.", "With spin–orbit coupling a gap in r²SCAN+rVV10 is usually too narrow, unless the bands are inverted, so it needn't be nearer the real one than the gap without."], "structure": {"cell": {"a": 7.23, "c": 4.783}, "sites": [["Y", "2c", 0, 0.5, 0.181], ["Ag", "2a", 0, 0, 0], ["Po", "4e", 0.2038, 0.7038, 0.6999]], "relaxed_in": "r²SCAN+rVV10", "starting_structure": "a guess, made by putting other elements into another crystal's structure, with its cell estimated from like compounds, by learned potentials and a fit to DFT's volumes"}, "values": {"filled_shells": {"Y 4d": {"electrons_per_atom": 1.9, "centre_eV": -2.75, "lower_mark_eV": -9.2, "upper_mark_eV": -1.1}, "Ag 4d": {"electrons_per_atom": 9.9, "centre_eV": -4.24, "lower_mark_eV": -4.7, "upper_mark_eV": -3.0}, "Po 6p": {"electrons_per_atom": 4.6, "centre_eV": -2.56, "lower_mark_eV": -4.6, "upper_mark_eV": -0.8}}, "shares_within_0.3_eV_of_the_valence_band_top_percent": {"Po 6p": 83, "Ag 4d": 8, "Y 4d": 5, "the rest": 4}, "shares_within_0.3_eV_of_the_conduction_band_bottom_percent": {"Y 4d": 49, "Po 6p": 11, "Ag 4d": 1, "the rest": 39}, "shares_of_the_highest_filled_state_percent": {"Po 6p": 86, "Ag 4d": 8, "Y 4d": 2, "the rest": 4}, "shares_of_the_lowest_empty_state_percent": {"Y 4d": 30, "Po 6p": 13, "Ag 4d": 1, "the rest": 56}}, "ground_state": {"method": "r²SCAN+rVV10", "program": "our DFT code", "energy_above_hull_meV_per_atom": 39, "magnetic_order": "none"}, "run_times": {"this_property": ["Our DFT code, r²SCAN+rVV10 single point with density of states (8 atoms, 96 k-points, 768-point k-mesh for the density of states): 45 s on 16 vCPUs (Intel Xeon)."]}}